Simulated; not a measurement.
{"material": "amorphous SiO₂/largely crystalline HfO₂ with an oxide layer of 50% Ta and 50% W, at 3.6×10¹⁴ cations/cm²", "family": "thinner and thicker dipole layers between amorphous silica and largely crystalline hafnia", "design": {"dopant": "W", "codopant": "Ta", "share": 50, "cations": 4}, "added_cations_1e14_per_cm2": {"Ta": 1.81, "W": 1.81}, "method": "Learned potentials made this structure. NEP89 quenched the two films, and PET-MAD relaxed them, and then, with every mass set to 25 u, melted the middle of the stack at 5000 K, held it at 3200 K for 4.5 ps, cooled it to 1400 K in 9 ps and then to 100 K, and relaxed it. r²SCAN at 500 eV (PAW, Γ point, dipole correction) then relaxed it for up to 12 steps, towards 0.12 eV/Å. Atoms tagged 0 stayed where the potentials put them, and those tagged 2 moved as one body. The undoped stacks' and crystalline oxides' values were calculated beforehand in the DFT code, with the same PAW files. A threshold shift is the vacuum step of a blank, which is the same stack with a layer of HfO₂, less this stack's. The blank's layer has as many cations as this one. What HSE06 adds to the blank is taken from a blank with eight. No cell was tested for whether bonds still join the silica to the hafnia.", "check_against_measurements": "At this dose the method failed its check. With La, Al and Y, mean shifts from the blank were 0.165 V off, where predicting no shift gives 0.166, though the three came out in the measured order. From the stack with no layer, which wasn't the check's zero, they were 0.05 V off. The measured values were interpolated or scaled from other doses, and the other elements and quantities are unchecked at this one. Measured with Ta alone, in other stacks: about +0.1 V from a cap of unknown dose (Sato et al., VLSI Symposium 2008). No measured shift was compared for W.", "limits": "There is no silicon channel, gate metal or fixed charge, and the layer was put at the interface by hand. The potentials have no explicit long-range electrostatics. PET-MAD's energies favour large dipoles more than r²SCAN's do, so it probably exaggerates differences between layers. The slab's free faces can set its gap. The melt's height is fixed by an assumed volume for each oxide, which the added thickness mostly repeats.", "note": "This is one small glass. Its step scatters from glass to glass by 0.6 to 1.2 V, depending on the layer, so only the mean of many is a prediction. A state's shares are as the DFT code divides it among the atoms, and another division would give other shares.", "zero_of_the_shifts": "The blank only adds HfO₂ to HfO₂, which should shift nothing, yet its vacuum step lies 0.21 ± 0.05 V from that of the stack with no layer, for an unknown cause. So the zero of these shifts is unsure by about that much, and those from the blank were mostly more negative than the measured ones. This layer's mean shift is negative from the blank and positive from the stack with no layer, so the calculation doesn't show which way it moves a threshold.", "threshold_shift_of_all_cells_V": {"mean": -0.165, "standard_error": 0.078, "cells": 126, "mean_from_the_stack_with_no_layer": 0.047}, "r2SCAN": {"vacuum_step_hafnia_less_silica_eV": -0.521, "slab_gap_eV": 2.499, "highest_filled_state_shares": {"Si": 0.0, "O": 0.96, "Hf": 0.04, "Ta": 0.0, "W": 0.0}, "lowest_empty_state_shares": {"Si": 0.01, "O": 0.41, "Hf": 0.07, "Ta": 0.0, "W": 0.5}, "threshold_shift_V": -0.923, "largest_force_left_eV_per_angstrom": 0.094, "dopants": {"Ta": {"effective_coordination_number": 4.56, "oxygen_bond_angstrom": 1.924, "share_of_its_oxygens_on_Si": 0.2, "share_of_its_oxygens_on_Hf": 0.9}, "W": {"effective_coordination_number": 4.62, "oxygen_bond_angstrom": 1.858, "share_of_its_oxygens_on_Si": 0.25, "share_of_its_oxygens_on_Hf": 0.75}}, "Si_O_Si_bridges": 41, "oxygens_on_one_Si": 14, "O_O_bonds": 0}, "structure_from_the_learned_potentials": {"cell_angstrom": [10.5, 10.5, 28.0], "elements": "Si O O O O O O Si O Si O O Si O Si Si O O O O O O O Si O Si Si Si O Si O O Si O Si O O O Si Si O O O O O O Si Si O O O O O O Si Si O O O O O Si Si O O O O Si O Si O Si Hf O O Hf O O Hf Hf Hf O O Hf O O Hf O O O O O O Hf Hf O O Hf O O O O O O O O Hf O O Hf O O Hf Hf O O Hf O O O O O O Hf O Hf O O O Hf O O O Hf Hf Hf Hf O O O O O Hf Hf O O O O O O Ta Ta O W W O O O O", "tags": "111010101010111010011001010101100011111010010110000111001101001101000001211112221112221121212212111211121112221221221211222121111212212121212222111111111111111", "positions_angstrom": [[8.703, 2.973, 12.459], [3.103, 9.755, 10.829], [9.791, 2.912, 11.25], [4.388, 4.452, 5.92], [2.165, 7.226, 11.489], [7.135, 4.186, 5.853], [2.353, 1.536, 11.871], [8.097, 5.47, 6.229], [5.121, 3.528, 10.813], [2.338, 1.19, 5.664], [6.522, 1.551, 9.609], [5.652, 2.505, 7.297], [5.849, 6.304, 8.897], [7.311, 6.538, 9.638], [2.309, 1.974, 13.406], [0.326, 8.301, 8.289], [6.276, 7.864, 12.771], [5.387, 7.601, 7.898], [7.51, 8.94, 6.831], [5.418, 8.417, 15.333], [3.672, 5.256, 12.312], [2.685, 3.723, 7.632], [7.8, 0.941, 7.422], [0.226, 3.889, 10.326], [9.202, 10.196, 5.276], [5.984, 2.172, 11.007], [0.176, 9.542, 5.607], [2.13, 5.723, 12.103], [9.549, 5.746, 5.528], [3.421, 0.838, 10.88], [9.461, 7.738, 9.063], [5.148, 8.707, 5.636], [6.307, 1.23, 8.069], [0.181, 9.492, 7.221], [1.868, 8.716, 10.929], [6.365, 5.279, 12.168], [0.685, 9.323, 11.869], [4.803, 6.089, 10.113], [8.829, 6.214, 9.094], [5.132, 10.328, 5.892], [8.84, 4.546, 13.039], [1.743, 5.409, 5.692], [5.978, 4.854, 8.134], [1.414, 4.643, 11.145], [0.517, 6.892, 7.499], [3.262, 1.613, 9.443], [4.998, 5.055, 11.374], [0.481, 6.482, 5.925], [0.49, 7.967, 5.139], [2.345, 2.781, 5.207], [3.814, 0.568, 5.347], [1.115, 8.333, 14.258], [1.422, 8.641, 9.377], [7.287, 2.408, 11.952], [2.765, 4.144, 6.062], [6.256, 7.944, 6.567], [9.75, 5.167, 9.944], [6.592, 10.166, 14.035], [8.501, 5.274, 7.804], [4.914, 1.045, 11.489], [6.557, 0.323, 5.229], [7.849, 10.387, 6.16], [5.589, 8.94, 13.72], [9.304, 7.688, 12.87], [1.267, 0.123, 5.035], [0.93, 2.91, 9.22], [5.297, 0.058, 7.518], [2.272, 2.344, 8.378], [1.971, 1.234, 7.248], [5.749, 4.013, 6.743], [7.004, 6.656, 5.948], [10.382, 8.827, 13.188], [9.982, 2.203, 22.53], [5.953, 1.921, 16.921], [1.761, 3.666, 19.034], [5.827, 5.413, 18.939], [9.728, 9.096, 18.691], [3.585, 3.952, 22.957], [2.142, 7.45, 21.435], [4.733, 5.7, 22.523], [0.488, 4.097, 17.599], [0.906, 7.606, 16.81], [4.706, 6.777, 17.892], [9.981, 5.702, 22.538], [5.982, 5.701, 20.938], [6.024, 0.45, 22.904], [3.171, 2.213, 18.652], [0.523, 0.014, 16.6], [8.833, 7.453, 22.965], [3.073, 9.416, 17.102], [8.836, 0.459, 22.965], [2.137, 0.377, 19.19], [8.834, 3.951, 22.96], [4.731, 9.197, 22.528], [1.101, 9.277, 18.347], [0.732, 9.195, 20.953], [7.463, 0.522, 19.302], [3.013, 9.805, 15.089], [6.289, 2.611, 14.58], [0.776, 3.954, 22.903], [8.182, 8.12, 16.833], [4.699, 3.645, 18.883], [7.239, 3.9, 19.286], [3.26, 9.199, 21.141], [7.176, 7.285, 19.34], [1.282, 5.758, 13.539], [5.212, 6.49, 16.021], [8.512, 2.203, 21.141], [0.776, 0.452, 22.903], [7.398, 7.452, 21.431], [3.211, 2.459, 16.759], [3.584, 7.45, 22.956], [9.983, 9.201, 22.54], [10.391, 4.126, 14.413], [8.511, 9.204, 21.154], [3.256, 5.7, 21.14], [7.801, 9.057, 18.706], [0.739, 2.201, 20.947], [3.732, 2.569, 13.907], [4.624, 0.8, 19.069], [0.73, 5.705, 20.951], [3.263, 2.199, 21.146], [6.025, 3.957, 22.903], [6.3, 2.131, 18.886], [3.585, 0.448, 22.959], [4.121, 9.311, 18.786], [1.821, 0.746, 14.363], [4.008, 9.252, 13.455], [1.365, 4.965, 16.053], [7.399, 0.453, 21.437], [2.449, 8.034, 19.213], [8.51, 5.703, 21.15], [6.024, 7.447, 22.899], [7.672, 6.472, 13.025], [7.396, 3.953, 21.431], [6.327, 10.491, 15.985], [4.731, 2.2, 22.536], [9.783, 6.064, 15.154], [5.985, 2.207, 20.953], [6.809, 5.52, 17.152], [0.775, 7.452, 22.913], [5.985, 9.196, 20.946], [2.147, 3.95, 21.43], [2.148, 0.449, 21.432], [8.301, 0.548, 16.237], [5.94, 9.427, 17.72], [4.689, 4.541, 15.671], [1.305, 3.184, 13.57], [9.318, 2.298, 13.844], [10.266, 2.851, 16.161], [9.901, 0.855, 15.412], [8.429, 6.356, 16.525], [4.459, 0.606, 15.428], [4.79, 2.732, 15.421], [1.399, 6.769, 15.344], [9.544, 5.397, 17.777], [3.162, 6.953, 15.379], [7.145, 6.309, 14.933], [9.766, 10.076, 14.018]]}, "structure_after_r2SCAN": {"cell_angstrom": [10.5, 10.5, 28.0], "elements": "Si O O O O O O Si O Si O O Si O Si Si O O O O O O O Si O Si Si Si O Si O O Si O Si O O O Si Si O O O O O O Si Si O O O O O O Si Si O O O O O Si Si O O O O Si O Si O Si Hf O O Hf O O Hf Hf Hf O O Hf O O Hf O O O O O O Hf Hf O O Hf O O O O O O O O Hf O O Hf O O Hf Hf O O Hf O O O O O O Hf O Hf O O O Hf O O O Hf Hf Hf Hf O O O O O Hf Hf O O O O O O Ta Ta O W W O O O O", "tags": "111010101010111010011001010101100011111010010110000111001101001101000001211112221112221121212212111211121112221221221211222121111212212121212222111111111111111", "positions_angstrom": [[8.699, 3.088, 12.437], [3.099, 9.822, 10.852], [9.794, 2.993, 11.236], [4.388, 4.452, 5.92], [2.222, 7.3, 11.454], [7.135, 4.186, 5.853], [2.386, 1.65, 11.84], [8.097, 5.47, 6.229], [5.126, 3.566, 10.807], [2.338, 1.19, 5.664], [6.521, 1.572, 9.605], [5.652, 2.505, 7.297], [5.84, 6.308, 8.889], [7.3, 6.556, 9.621], [2.239, 2.198, 13.331], [0.326, 8.301, 8.289], [6.102, 7.968, 12.846], [5.387, 7.601, 7.898], [7.51, 8.94, 6.831], [5.498, 8.551, 15.392], [3.648, 5.284, 12.292], [2.685, 3.723, 7.632], [7.8, 0.941, 7.422], [0.244, 3.941, 10.302], [9.202, 10.196, 5.276], [5.995, 2.215, 11.001], [0.176, 9.542, 5.607], [2.125, 5.8, 12.063], [9.549, 5.746, 5.528], [3.436, 0.899, 10.881], [9.452, 7.758, 9.049], [5.148, 8.707, 5.636], [6.307, 1.23, 8.069], [0.181, 9.492, 7.221], [1.872, 8.773, 10.909], [6.322, 5.377, 12.151], [0.654, 9.363, 11.807], [4.774, 6.104, 10.082], [8.82, 6.232, 9.085], [5.132, 10.328, 5.892], [8.811, 4.664, 13.004], [1.743, 5.409, 5.692], [5.978, 4.854, 8.134], [1.437, 4.757, 11.042], [0.517, 6.892, 7.499], [3.293, 1.635, 9.423], [4.968, 5.093, 11.358], [0.481, 6.482, 5.925], [0.49, 7.967, 5.139], [2.345, 2.781, 5.207], [3.814, 0.568, 5.347], [0.989, 8.429, 14.23], [1.436, 8.669, 9.354], [7.295, 2.485, 11.932], [2.765, 4.144, 6.062], [6.256, 7.944, 6.567], [9.748, 5.197, 9.916], [6.403, 10.354, 13.996], [8.501, 5.274, 7.804], [4.928, 1.09, 11.495], [6.557, 0.323, 5.229], [7.849, 10.387, 6.16], [5.431, 9.074, 13.792], [9.193, 7.829, 12.802], [1.267, 0.123, 5.035], [0.938, 2.914, 9.222], [5.297, 0.058, 7.518], [2.272, 2.344, 8.378], [1.971, 1.234, 7.248], [5.749, 4.013, 6.743], [7.004, 6.656, 5.948], [10.311, 8.927, 13.121], [9.995, 2.367, 22.52], [5.951, 2.096, 16.899], [1.79, 3.844, 19.047], [5.838, 5.564, 18.942], [9.772, 9.411, 18.605], [3.598, 4.116, 22.947], [2.155, 7.615, 21.425], [4.746, 5.864, 22.513], [0.591, 4.156, 17.517], [0.984, 7.717, 16.804], [4.724, 6.961, 17.913], [9.994, 5.867, 22.528], [5.995, 5.865, 20.928], [6.037, 0.614, 22.894], [3.184, 2.384, 18.687], [0.687, 0.026, 16.395], [8.846, 7.618, 22.955], [3.111, 9.573, 17.153], [8.849, 0.623, 22.955], [2.144, 0.543, 19.185], [8.847, 4.115, 22.95], [4.744, 9.362, 22.518], [1.171, 9.414, 18.353], [0.745, 9.36, 20.943], [7.484, 0.692, 19.292], [2.816, 10.158, 15.235], [6.195, 2.794, 14.536], [0.788, 4.118, 22.893], [8.258, 8.196, 16.855], [4.717, 3.8, 18.876], [7.248, 4.06, 19.279], [3.273, 9.363, 21.131], [7.222, 7.461, 19.334], [1.262, 5.902, 13.47], [5.198, 6.645, 16.047], [8.525, 2.368, 21.131], [0.789, 0.617, 22.893], [7.411, 7.617, 21.421], [3.09, 2.631, 16.793], [3.597, 7.615, 22.946], [9.996, 9.366, 22.53], [10.387, 4.277, 14.369], [8.524, 9.369, 21.144], [3.269, 5.865, 21.13], [7.856, 9.224, 18.681], [0.752, 2.366, 20.938], [3.624, 2.757, 13.95], [4.65, 0.957, 19.062], [0.743, 5.87, 20.941], [3.276, 2.364, 21.136], [6.038, 4.122, 22.893], [6.325, 2.288, 18.875], [3.598, 0.613, 22.949], [4.193, 9.465, 18.826], [1.648, 1.04, 14.307], [3.824, 9.388, 13.684], [1.35, 5.074, 15.945], [7.412, 0.618, 21.427], [2.478, 8.172, 19.232], [8.523, 5.868, 21.14], [6.037, 7.611, 22.889], [7.568, 6.62, 13.008], [7.408, 4.118, 21.421], [6.318, 10.661, 15.956], [4.744, 2.365, 22.526], [9.793, 6.214, 15.095], [5.998, 2.371, 20.943], [6.801, 5.664, 17.148], [0.788, 7.617, 22.903], [5.998, 9.361, 20.936], [2.16, 4.115, 21.42], [2.161, 0.614, 21.422], [8.349, 0.634, 16.155], [5.993, 9.618, 17.71], [4.65, 4.678, 15.745], [1.238, 3.416, 13.34], [9.315, 2.427, 13.829], [10.363, 2.9, 16.082], [9.96, 0.96, 15.311], [8.443, 6.441, 16.495], [4.39, 0.804, 15.499], [4.734, 2.886, 15.438], [1.399, 6.909, 15.295], [9.587, 5.389, 17.655], [3.169, 7.031, 15.309], [7.144, 6.406, 14.918], [9.718, 10.226, 13.889]]}, "run_times": ["melt and quench of 2 cells with the learned potential PET-MAD, 64 runs (159 atoms): 2,509 to 5,052 s each on 4 vCPUs (AMD EPYC, Intel Xeon).", "r²SCAN relaxation, 128 runs (159 atoms): 104 to 680 s each on 16 vCPUs (AMD EPYC, Intel Xeon).", "HSE06 single point, 4 runs (159 atoms): 399 to 726 s each on 16 vCPUs (AMD EPYC)."]}